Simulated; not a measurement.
{"series": "CH3C(CH)NH2* → CH3C(CH)NH* + H*, on the clean faces of conductors", "what_changes": "the face", "about": "These values are gathered from the members' own records, and the series may have further members that aren't given here. A pair of members is compared in the methods that have both. The methods disagree on it if two put it in opposite orders, each by more than any stated margin, and it's otherwise too close to tell if one is within that margin. Signs are counted likewise. A percentage is null where the mean size is within the margin. Agreement between methods doesn't show that they're right.", "quantities": [{"quantity": "the reaction's energy, in eV", "methods_and_checks": ["Plane-wave PAW DFT. rev-vdW-DF2 made the structures and vibrations, from starts that learned potentials proposed, and r²SCAN+rVV10, optB88-vdW and RPBE are single points on those structures. optB88-vdW is close kin to rev-vdW-DF2, so their agreement shows little, and RPBE has no dispersion, so it binds large fragments too weakly. A star marks what is adsorbed. Each fragment is alone in its cell on a clean face, where a film that grows is crowded and rough. Energies are electronic, with no zero-point energy unless they say so. Against 9 binding energies of H, O and small molecules on Ru, Rh and Ir, derived from measurements, the mean absolute error was 0.33 eV (29% of the mean size) in rev-vdW-DF2, 0.49 (43%) in r²SCAN+rVV10, 0.33 (29%) in optB88-vdW and 0.29 (25%) in RPBE. In rev-vdW-DF2, all of them were too strong. RPBE's error is mostly that of NH₃ and two alkanes, which it binds too weakly or not at all. In rev-vdW-DF2, 7 differences between them of over 0.2 eV (0.61 on average) were 25% off, and 100% had the right sign. So rev-vdW-DF2 missed our pass mark (0.2 eV and 25%, with differences under 50% off and 85% right in sign). Trends between faces are barely tested. No measured case had a halogen, a precursor or a large ligand, or was on Mo or a compound."], "members": [{"member": "CoSi₂(111)", "rev-vdW-DF2": -0.61, "r²SCAN+rVV10": -0.74, "optB88-vdW": -0.57, "RPBE": -0.57}, {"member": "NiAl(110)", "rev-vdW-DF2": -0.33, "r²SCAN+rVV10": -0.37, "optB88-vdW": -0.36, "RPBE": -0.47}], "agreement": {"margin": 0.05, "all methods but RPBE": {"on_each_member's_sign": {"agree": 2, "disagree": 0}, "on_each_pair's_order": {"agree": 1, "disagree": 0}}, "all methods": {"on_each_member's_sign": {"agree": 2, "disagree": 0}, "on_each_pair's_order": {"agree": 1, "disagree": 0}}, "r²SCAN+rVV10 against rev-vdW-DF2": {"on_each_member's_sign": {"agree": 2, "disagree": 0}, "on_each_pair's_order": {"agree": 1, "disagree": 0}, "mean_difference": -0.085, "mean_absolute_difference_as_percent_of_the_mean_size": 18.1, "mean_absolute_difference_in_changes_between_members_as_percent_of_their_mean_size": 32.1}, "optB88-vdW against rev-vdW-DF2": {"on_each_member's_sign": {"agree": 2, "disagree": 0}, "on_each_pair's_order": {"agree": 1, "disagree": 0}, "mean_difference": 0.005, "mean_absolute_difference_as_percent_of_the_mean_size": 7.4, "mean_absolute_difference_in_changes_between_members_as_percent_of_their_mean_size": 25.0}, "RPBE against rev-vdW-DF2": {"on_each_member's_sign": {"agree": 2, "disagree": 0}, "on_each_pair's_order": {"agree": 1, "disagree": 0}, "mean_difference": -0.05, "mean_absolute_difference_as_percent_of_the_mean_size": 19.1, "mean_absolute_difference_in_changes_between_members_as_percent_of_their_mean_size": 64.3}}}, {"quantity": "the barrier, as the rise from the reactants to the highest of them, the top and the products, in eV", "methods_and_checks": ["Plane-wave PAW DFT. rev-vdW-DF2 made the structures and vibrations, from starts that learned potentials proposed, and r²SCAN+rVV10, optB88-vdW and RPBE are single points on those structures. optB88-vdW is close kin to rev-vdW-DF2, so their agreement shows little, and RPBE has no dispersion, so it binds large fragments too weakly. A star marks what is adsorbed. Each fragment is alone in its cell on a clean face, where a film that grows is crowded and rough. Energies are electronic, with no zero-point energy unless they say so. Against 15 barriers of small molecules on Ru, Rh, Ir and NiAl, derived from measurements (three are those of functionals that match molecular beams, one of them RPBE), the mean absolute error was 0.41 eV (46% of the mean size) in rev-vdW-DF2, 0.50 (55%) in r²SCAN+rVV10, 0.35 (39%) in optB88-vdW and 0.16 (18%) in RPBE. On average rev-vdW-DF2 put the 7 from the gas 0.56 eV (77%) too low, the 5 splittings on the surface 0.29 eV (31%) too low and the 3 recombinations 0.28 eV (22%) too high. In rev-vdW-DF2, 29 differences between them of over 0.2 eV (0.87 on average) were 58% off, and 86% had the right sign. So rev-vdW-DF2 missed our pass mark (0.2 eV and 25%, with differences under 50% off and 85% right in sign). RPBE met it. Trends between faces are barely tested. No measured case had a halogen, a precursor or a large ligand, or was on Mo or a silicide."], "members": [{"member": "CoSi₂(111)", "rev-vdW-DF2": 0.8, "r²SCAN+rVV10": 0.81, "optB88-vdW": 0.88, "RPBE": 0.85}, {"member": "NiAl(110)", "rev-vdW-DF2": 0.56, "r²SCAN+rVV10": 0.64, "optB88-vdW": 0.57, "RPBE": 0.42}], "agreement": {"margin": 0.05, "all methods but RPBE": {"on_each_member's_sign": {"agree": 2, "disagree": 0}, "on_each_pair's_order": {"agree": 1, "disagree": 0}}, "all methods": {"on_each_member's_sign": {"agree": 2, "disagree": 0}, "on_each_pair's_order": {"agree": 1, "disagree": 0}}, "r²SCAN+rVV10 against rev-vdW-DF2": {"on_each_member's_sign": {"agree": 2, "disagree": 0}, "on_each_pair's_order": {"agree": 1, "disagree": 0}, "mean_difference": 0.045, "mean_absolute_difference_as_percent_of_the_mean_size": 6.6, "mean_absolute_difference_in_changes_between_members_as_percent_of_their_mean_size": 29.2}, "optB88-vdW against rev-vdW-DF2": {"on_each_member's_sign": {"agree": 2, "disagree": 0}, "on_each_pair's_order": {"agree": 1, "disagree": 0}, "mean_difference": 0.045, "mean_absolute_difference_as_percent_of_the_mean_size": 6.6, "mean_absolute_difference_in_changes_between_members_as_percent_of_their_mean_size": 29.2}, "RPBE against rev-vdW-DF2": {"on_each_member's_sign": {"agree": 2, "disagree": 0}, "on_each_pair's_order": {"agree": 1, "disagree": 0}, "mean_difference": -0.045, "mean_absolute_difference_as_percent_of_the_mean_size": 14.0, "mean_absolute_difference_in_changes_between_members_as_percent_of_their_mean_size": 79.2}}}]}